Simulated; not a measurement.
{"formula": "Ca3Y2Mg4", "space_group": "P-3m1", "property": "relaxed structure and formation energy", "method": {"name": "r²SCAN", "program": "dft", "known_error": "On alloys and other crystals with few anions or none in our tests, it missed measured formation enthalpies by 0.05 eV per atom and volumes by 1.5% on average. Its competing phases and elements may have used any of our builds. Put on one zero, their energies agreed within 0.13 meV per atom in nine of ten, but about one magnetic run in fifty ended in another state."}, "notes": ["A learned potential took the relaxation's first steps, and DFT finished it. No distortion of lower symmetry was looked for, except any that an order of spins or orbitals brings, so the crystal may be unstable against one.", "The hull is built from a list of measured and predicted phases of these elements, in the same method. Most of those were relaxed by a learned potential and then loosely by DFT, which in a few left the potential's cell as it was.", "In our tests the cohesive energies of 22 transition metals missed by 0.4 eV per atom on average, and a compound carries its elements' errors in proportion.", "The states at the Fermi level are averaged over about 0.1 eV.", "A label such as Ca1 counts that element's sites, in the structure's order.", "The formation energy is relative to fcc Ca, hcp Y (ferromagnetic in r²SCAN, unlike the real metal; the moments lower that metal by about 40 meV per Y atom) and hcp Mg.", "Our list of phases has no other structure of this formula, so none was compared."], "values": {"formation_energy_eV_per_atom": -0.025, "energy_above_hull_meV_per_atom": 69, "cohesive_energy_eV_per_atom": 2.39, "band_gap_eV": 0.0, "states_at_fermi_level_per_eV_per_atom": 0.91, "unenhanced_sommerfeld_coefficient_mJ_per_K2_per_mol_of_atoms": 2.13, "density_g_per_cm3": 2.38, "volume_Å3_per_atom": 30.7, "magnetic_order": "none", "dimensions_of_bonding": 3, "is_polar": false, "nearest_neighbours_Å": {"Y–Mg": 3.25, "Ca–Mg": 3.28}, "neighbours": {"Ca1": "8 Mg (6 at 3.39 and 2 at 3.48 Å) and 6 Y at 3.85 Å", "Ca2": "4 Mg (1 at 3.28 and 3 at 3.33 Å), 3 Ca at 3.57 Å and 4 Y (1 at 3.84 and 3 at 3.92 Å)", "Y": "7 Mg (1 at 3.25, 3 at 3.36 and 3 at 3.47 Å) and 7 Ca (1 at 3.84, 3 at 3.85 and 3 at 3.92 Å)", "Mg1": "4 Ca (3 at 3.33 and 1 at 3.48 Å), 1 Mg at 3.41 Å and 3 Y at 3.47 Å", "Mg2": "4 Y (1 at 3.25 and 3 at 3.36 Å) and 4 Ca (1 at 3.28 and 3 at 3.39 Å)"}, "lowest_mixture_of_other_formulas": [{"formula": "YMg", "space_group": "Pm-3m", "share_of_atoms": 0.444, "formation_energy_eV_per_atom": -0.112, "structure_is_from": "the Materials Project"}, {"formula": "CaMg2", "space_group": "P6_3/mmc", "share_of_atoms": 0.333, "formation_energy_eV_per_atom": -0.131, "structure_is_from": "the Materials Project"}, {"formula": "Ca", "share_of_atoms": 0.222}], "energy_above_that_mixture_meV_per_atom": 69}, "structure": {"cell": {"a": 5.548, "c": 10.366}, "sites": [["Ca", "1a", 0, 0, 0], ["Ca", "2d", "1/3", "2/3", 0.4235], ["Y", "2d", "1/3", "2/3", 0.7936], ["Mg", "2c", 0, 0, 0.3354], ["Mg", "2d", "1/3", "2/3", 0.1073]], "relaxed_in": "r²SCAN", "before_relaxation": {"source": "a calculated one from the Alexandria database", "space_group": "P-3m1", "cell": {"a": 5.538, "c": 10.341}, "sites": [["Ca", "1a", 0, 0, 0], ["Ca", "2d", "1/3", "2/3", 0.4225], ["Y", "2d", "1/3", "2/3", 0.7916], ["Mg", "2c", 0, 0, 0.3342], ["Mg", "2d", "1/3", "2/3", 0.1062]]}}, "notes_on_the_results": {"notes": ["No lower state came from starting with parallel or opposed spins."]}, "run_times": {"relaxation_and_ground_state": ["The learned potential PET-MAD, first guess at the structure, which DFT may not use (9 atoms): 10 s on 4 vCPUs (AMD EPYC).", "r²SCAN single point, 7 runs (9 atoms): from 11 s (192 k-points, light settings) to 30 s (196 k-points, spin-polarised, light settings) on 4 vCPUs (Intel Xeon), summing to 2.5 min.", "r²SCAN single point, 4 runs (18 atoms, spin-polarised, light settings): from 12 s (98 k-points) to 35 s (96 k-points) on 16 vCPUs, summing to 84 s.", "r²SCAN relaxation (9 atoms, 196 k-points, 4 steps): 8 s on 16 vCPUs (Intel Xeon).", "r²SCAN single point with band energies (9 atoms, 196 k-points, bands at 117 k-points): 12 s on 16 vCPUs (Intel Xeon).", "Together these used 38 vCPU-minutes."]}}